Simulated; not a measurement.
{"material": "HfO2 with Sc on 12.5% of the cation sites and Mo on 6.25% of the cation sites, stress-free", "series": ["Fluorite oxides with 4 Sc on cation sites and 2 Mo on cation sites, in a cell of 32 formula units, stress-free: the host changes", "HfO2 with 4 X on cation sites and 2 Mo on cation sites, in a cell of 32 formula units, stress-free: the element X changes", "HfO2 with 2n Sc on cation sites and n Mo on cation sites, in a cell of 32 formula units, stress-free: the number n changes"], "method": "Plane-wave PAW DFT in our DFT code, with static nuclei, in a neutral periodic cell of 32 formula units, Hf26Sc4Mo2O64. Structures were searched with the learned potential PET-MAD, which also proposed the steps, and relaxed on r²SCAN+rVV10's forces at the k-point (¼, ¼, ¼). Values in r²SCAN, PBEsol and LDA are each relaxed again in that functional, on its own lattice, and HSE06's are single points on the r²SCAN+rVV10 structures. Energies, gaps and charges are taken on four k-points that include Γ, after a search for lower electronic states, which also tries spin in the main method, and in the others if the gap is narrow. A gap is between the last filled and the first empty level there, a defect's included. The smooth cutoff is centred at 570 eV, or 510 eV in HSE06. The cell's edges are free and its angles held. The polar phase's long axis is a, its polar and spacer layers alternate along b, and its polar axis is c. Space groups are those of the pure oxides. The starting state was tested for a plateau by relaxing its atoms further, towards 0.001 eV/Å, and then its cell if they moved, and any fall of over 0.5 meV per formula unit was kept. The reversed states and any minimum on a route weren't tested so. The cations are in one fixed quasi-random arrangement. Coordinations are Hoppe's effective ones, with their weighted bond lengths. The dopants' and vacancies' sites aren't searched again in the reversed state, so it can differ in energy. Uniform reversal is a climbing elastic band on which the rows of anions along c are held in step, as is the ions' net shift along a and b. The atoms are otherwise free. A barrier is its top over the starting state. That top wasn't tested for a second unstable direction, so a lower way may lie beside it. The polarisation is half the charge that a reversal moves along c, by Berry phases. Those phases, and the images' and the reversed state's energies, are at (¼, ¼, ¼). The steepest slope is the field along c at which the band's own path would run downhill throughout. Nothing is relaxed in a field, so it only estimates the intrinsic coercive field. Real films switch by nuclei and moving walls, at lower fields. The free path holds no atoms, and its barrier depends on the cell's size. It was searched with PET-MAD, on which its way between the saddles rests. The other methods have only the saddle that is highest in the main one.", "known_errors": ["The checks against measurements give mean differences, for r²SCAN+rVV10 unless another method is named. Our marks were set beforehand. A value's is in brackets, and changes between compositions or stresses have to be within 50% of their size, with 80% going the right way.", "The polarisation by the tetragonal route, against spontaneous ones inferred from Y-doped HfO2 films: 12% off on 3 values (mark 20%). This met our marks.", "That polarisation, against √3 times the remanent one of (111) HfO2 films with Ce, Y or Zr: 2.1 times as large on 5 values (mark 20%); the changes are 46% off; 2 of 2 go the right way. This missed our marks. A remanent value counts only the part of a film that is polar and switches.", "The steepest slope of a uniform reversal's energy against its polarisation, on the route where it's least, against the coercive fields along c of (111) HfO2 films with Ce, Y or Zr: 7.7 times as large on 5 values (mark 50%). This missed our marks. Films switch by nuclei and moving walls.", "Barriers have no measured values. Other dopants weren't checked, nor the effects of vacancies or strain.", "VASP's r²SCAN+rVV10 differs by 4% on 22 barriers (of 74 meV per formula unit on average).", "In undoped crystals, on 24 barriers (of 106 meV per formula unit on average), the differences from the RPA are 5% for r²SCAN+rVV10, 7% for r²SCAN, 5% for PBEsol, 9% for LDA and 12% for HSE06.", "The free path is searched twice, the second time harder, and the lower sound one is kept. ", "Our DFT code warns that the Berry phases' mesh is coarse, but 2×2×4 k-points changed 15 polarisations by 0.3% at most.", "Another quasi-random arrangement of the dopants changed 48 uniform barriers by 11% on average, and 37 meV per formula unit at most."], "doubts": ["Some of these results are doubtful; see the notes after them."], "starting_state": {"r²SCAN+rVV10": {"a_b_c_A": [5.237, 5.005, 5.035], "volume_per_cation_site_A3": 33.0, "by_element": {"Sc": {"coordination": 6.5, "bond_A": 2.148, "bader_charge_e": 2.13}, "Hf": {"coordination": 6.6, "bond_A": 2.125, "bader_charge_e": 2.73}, "Mo": {"coordination": 5.4, "bond_A": 1.917, "bader_charge_e": 2.84}, "O": {"coordination": 3.3, "bond_A": 2.105, "bader_charge_e": -1.33}}, "mean_anion_shifts_from_fluorite_A": {"tetragonal_along_a": 0.364, "polar_along_c": 0.268, "antipolar_along_c": 0.276}}, "gap_eV": {"r²SCAN+rVV10": 1.99, "HSE06": 2.95}}, "uniform_reversal": {"by the tetragonal structure": {"motion": "The threefold oxygens go back through their fluorite sites, and the same layers end polar.", "barrier_meV_per_formula_unit": {"r²SCAN+rVV10": 53.0, "r²SCAN": 48.4, "PBEsol": 50.5, "LDA": 55.7, "HSE06": 39.5}, "polarisation_uC_per_cm2": {"r²SCAN+rVV10": 50.6, "r²SCAN": 47.5, "PBEsol": 50.8, "LDA": 54.5}, "steepest_slope_as_a_field_there_and_back_MV_per_cm": {"r²SCAN+rVV10": [14.8, 12.7], "r²SCAN": [13.8, 12.0], "PBEsol": [14.3, 12.3], "LDA": [15.9, 14.1]}, "reversed_state's_energy_meV_per_formula_unit": {"r²SCAN+rVV10": 2.2, "r²SCAN": 2.5, "PBEsol": 2.1, "LDA": 1.0}, "r²SCAN+rVV10": {"tetragonal_minimum": "a distorted one, in which only 42% of the Hf and Zr that could have eight bonds keep them", "anions'_mean_travel_against_the_cations_A": 0.539, "effective_charge_of_an_anion_over_that_travel_e": -1.93, "images": {"charge_switched_uC_per_cm2": [0.0, 8.2, 17.1, 28.9, 35.9, 52.7, 60.7, 72.1, 78.3, 85.2, 92.8, 101.1], "energy_meV_per_formula_unit": [0.0, 11.8, 37.9, 53.0, 48.7, 35.1, 26.9, 36.4, 48.8, 44.8, 30.8, 11.7, 2.2], "largest_force_left_eV_per_A": 0.06}}, "top": {"r²SCAN+rVV10": {"a_b_c_A": [5.226, 5.048, 5.05], "volume_per_cation_site_A3": 33.31, "by_element": {"Sc": {"coordination": 6.2, "bond_A": 2.143, "bader_charge_e": 2.14}, "Hf": {"coordination": 6.3, "bond_A": 2.12, "bader_charge_e": 2.73}, "Mo": {"coordination": 4.3, "bond_A": 1.825, "bader_charge_e": 2.84}, "O": {"coordination": 3.0, "bond_A": 2.086, "bader_charge_e": -1.33}}, "mean_anion_shifts_from_fluorite_A": {"tetragonal_along_a": 0.316, "polar_along_c": 0.109, "antipolar_along_c": 0.1}}, "gap_eV": {"r²SCAN+rVV10": 2.31, "HSE06": 3.31}}}, "with the layers changing roles": {"motion": "The spacer layers turn polar as the polar ones turn into spacers. Halfway is the Pbcn structure, or the tetragonal one where the antipolar shift vanishes.", "barrier_meV_per_formula_unit": {"r²SCAN+rVV10": 58.8, "PBEsol": 56.5, "LDA": 100.8, "HSE06": 18.9}, "HSE06_along_the_band": {"about": "The r²SCAN+rVV10 top is image 4, where the start is 0. HSE06 was run on each inner image whose r²SCAN+rVV10 energy over the start is positive and exceeds 80% of HSE06's at that top, and its highest counts as its top. Its own path wasn't relaxed.", "energy_by_image_meV_per_formula_unit": {"1": 2.1, "2": 14.2, "3": 18.9, "4": 13.6, "5": -11.2, "7": -12.1, "8": 12.7, "9": 17.3, "10": 11.7, "11": -1.2}}, "another_way": "In r²SCAN+rVV10 this band keeps an antipolar shift halfway, as the Pbcn structure does. A second band to the same state, begun by the tetragonal structure, has a barrier of 53.4 meV per formula unit. So this route's other values aren't for the lowest way to that state.", "polarisation_uC_per_cm2": {"r²SCAN+rVV10": 49.4, "r²SCAN": 46.3, "PBEsol": 49.6, "LDA": 55.0}, "steepest_slope_as_a_field_there_and_back_MV_per_cm": {"r²SCAN+rVV10": [11.5, 13.4], "r²SCAN": [15.5, 20.5], "PBEsol": [11.7, 14.7], "LDA": [15.8, 16.1]}, "reversed_state's_energy_meV_per_formula_unit": {"r²SCAN+rVV10": 1.4, "r²SCAN": -0.6, "PBEsol": 1.4, "LDA": 0.4}, "antipolar_shift_near_halfway_A": {"r²SCAN+rVV10": 0.4, "r²SCAN": 0.4, "PBEsol": 0.4, "LDA": 0.39}, "r²SCAN+rVV10": {"anions'_mean_travel_against_the_cations_A": 0.525, "effective_charge_of_an_anion_over_that_travel_e": -1.94, "images": {"charge_switched_uC_per_cm2": [0.0, 9.8, 20.3, 29.9, 37.2, 45.9, 49.7, 55.8, 64.8, 71.8, 80.1, 89.6, 98.8], "energy_meV_per_formula_unit": [0.0, 12.2, 36.8, 54.0, 58.9, 48.4, 38.1, 47.9, 58.6, 53.5, 36.9, 12.7, 1.4], "largest_force_left_eV_per_A": 0.07}}, "top": {"r²SCAN+rVV10": {"a_b_c_A": [5.51, 4.974, 5.108], "volume_per_cation_site_A3": 35.0, "by_element": {"Sc": {"coordination": 5.7, "bond_A": 2.104, "bader_charge_e": 2.14}, "Hf": {"coordination": 5.8, "bond_A": 2.083, "bader_charge_e": 2.73}, "Mo": {"coordination": 4.9, "bond_A": 1.871, "bader_charge_e": 2.88}, "O": {"coordination": 2.8, "bond_A": 2.061, "bader_charge_e": -1.33}}, "mean_anion_shifts_from_fluorite_A": {"tetragonal_along_a": 0.49, "polar_along_c": 0.08, "antipolar_along_c": 0.319}}, "gap_eV": {"r²SCAN+rVV10": 2.46, "HSE06": 3.43}}}, "across the cation planes": {"motion": "The threefold oxygens go on through a plane of cations, by the Pbcm structure. That moves charge the opposite way to the other two routes.", "barrier_meV_per_formula_unit": {"r²SCAN+rVV10": 172.2, "r²SCAN": 187.0, "PBEsol": 171.3, "LDA": 162.2, "HSE06": 205.5}, "polarisation_uC_per_cm2": {"r²SCAN+rVV10": 71.6, "r²SCAN": 73.6, "PBEsol": 71.5, "LDA": 70.3}, "steepest_slope_as_a_field_there_and_back_MV_per_cm": {"r²SCAN+rVV10": [18.4, 18.4], "r²SCAN": [19.5, 19.4], "PBEsol": [18.8], "LDA": [19.8, 20.7]}, "reversed_state's_energy_meV_per_formula_unit": {"r²SCAN+rVV10": -0.3, "r²SCAN": 0.3, "PBEsol": -0.1, "LDA": -0.9}, "r²SCAN+rVV10": {"anions'_mean_travel_against_the_cations_A": 0.72, "effective_charge_of_an_anion_over_that_travel_e": -2.05, "images": {"charge_switched_uC_per_cm2": [0.0, 8.3, 19.5, 34.2, 52.1, 72.6, 91.6, 108.7, 123.4, 134.8, 143.3], "energy_meV_per_formula_unit": [0.0, 9.9, 43.7, 98.9, 151.0, 172.0, 151.6, 99.7, 44.4, 9.9, -0.3], "largest_force_left_eV_per_A": 0.07}}, "top": {"r²SCAN+rVV10": {"a_b_c_A": [5.24, 4.943, 4.957], "volume_per_cation_site_A3": 32.1, "by_element": {"Sc": {"coordination": 5.9, "bond_A": 2.117, "bader_charge_e": 2.12}, "Hf": {"coordination": 6.3, "bond_A": 2.119, "bader_charge_e": 2.72}, "Mo": {"coordination": 5.4, "bond_A": 1.92, "bader_charge_e": 2.83}, "O": {"coordination": 3.0, "bond_A": 2.089, "bader_charge_e": -1.32}}, "mean_anion_shifts_from_fluorite_A": {"tetragonal_along_a": 0.371, "polar_along_c": 0.622, "antipolar_along_c": 0.623}}, "gap_eV": {"r²SCAN+rVV10": 1.56, "HSE06": 2.49}}}}, "easiest_uniform_route": {"r²SCAN+rVV10": "by the tetragonal structure or with the layers changing roles (within 2 meV)", "note": "r²SCAN+rVV10 counts the second band with the layers changing roles. The other methods have only the first bands."}, "lowest_free_path_found": {"search": "PET-MAD relaxed 14 paths, towards 3 reversed states. The one that was kept, by its r²SCAN+rVV10 top, began as the route by the tetragonal structure, taken as a moving front. It has 2 high summits in PET-MAD, of which r²SCAN+rVV10 refined 1. No path began from the second, lower band with the layers changing roles, which might have led to a lower one.", "barrier_meV_per_formula_unit": {"r²SCAN+rVV10": 40.1, "r²SCAN": 35.1, "PBEsol": 36.0, "LDA": 41.1}, "r²SCAN+rVV10": {"barrier_eV_per_cell": 1.28, "barrier_over_the_lowest_uniform_one": 0.76, "rows_of_oxygen_at_the_top": {"under a fifth of the way": 0, "on their way": 8, "over four fifths of the way": 0}}, "top": {"r²SCAN+rVV10": {"a_b_c_A": [5.235, 5.054, 5.039], "volume_per_cation_site_A3": 33.33, "by_element": {"Sc": {"coordination": 6.0, "bond_A": 2.135, "bader_charge_e": 2.13}, "Hf": {"coordination": 6.3, "bond_A": 2.12, "bader_charge_e": 2.73}, "Mo": {"coordination": 5.0, "bond_A": 1.869, "bader_charge_e": 2.88}, "O": {"coordination": 3.1, "bond_A": 2.091, "bader_charge_e": -1.33}}, "mean_anion_shifts_from_fluorite_A": {"tetragonal_along_a": 0.331, "polar_along_c": 0.108, "antipolar_along_c": 0.082}}, "gap_eV": {"r²SCAN+rVV10": 2.49, "HSE06": 3.49}}}, "changes": {"from": "HfO2, stress-free", "the barrier to uniform reversal by the tetragonal structure, in meV per formula unit": {"r²SCAN+rVV10": -32.6, "r²SCAN": -36.2, "PBEsol": -29.3, "LDA": -23.2, "HSE06": -40.7, "methods_agree_on_the_sign": "yes"}, "the barrier to uniform reversal with the layers changing roles, in meV per formula unit": {"r²SCAN+rVV10": -34.0, "PBEsol": -33.8, "LDA": -33.8, "HSE06": -33.1, "methods_agree_on_the_sign": "yes"}, "the barrier to uniform reversal across the cation planes, in meV per formula unit": {"r²SCAN+rVV10": 4.5, "r²SCAN": 5.0, "PBEsol": 0.8, "LDA": -4.0, "HSE06": 5.4, "methods_agree_on_the_sign": "no"}, "the barrier on the lowest free path found, in meV per formula unit": {"methods_agree_on_the_sign": "yes", "note": "The two paths lead to different reversed states, by different routes, which the methods can rank differently."}, "the polarisation that reverses by the tetragonal structure, in μC/cm²": {"r²SCAN+rVV10": -3.3, "r²SCAN": -4.7, "PBEsol": -3.6, "LDA": -2.4, "methods_agree_on_the_sign": "yes"}, "the polarisation that reverses across the cation planes, in μC/cm²": {"r²SCAN+rVV10": 3.4, "r²SCAN": 4.3, "PBEsol": 3.8, "LDA": 2.9, "methods_agree_on_the_sign": "yes"}}, "r²SCAN+rVV10_structure_at_the_top_by_the_tetragonal_structure": {"cell_A": [[10.452, 0.0, 0.0], [0.0, 10.096, 0.0], [0.0, 0.0, 10.1]], "fractional_positions": {"Sc": "0.0099 0.0039 0.0006; 0.5229 0.5013 0.5124; 0.4851 0.7377 0.7497; 0.7503 0.5068 0.2679", "Hf": "0.0038 0.9943 0.5170; 0.9782 0.2446 0.2539; 0.9984 0.2460 0.7572; 0.0021 0.5048 0.0093; 0.9937 0.5083 0.5239; 0.9918 0.7535 0.2653; 0.0006 0.7508 0.7722; 0.2244 0.0049 0.2605; 0.2516 0.0005 0.7655; 0.2530 0.2503 0.0024; 0.2519 0.2340 0.5151; 0.2513 0.4983 0.7513; 0.2674 0.7538 0.0076; 0.2521 0.7420 0.5153; 0.5119 0.0015 0.0080; 0.4981 0.9876 0.5161; 0.4954 0.2502 0.7600; 0.5116 0.5169 0.0024; 0.5003 0.7460 0.2593; 0.7427 0.0027 0.2534; 0.7385 0.0016 0.7555; 0.7651 0.2410 0.0016; 0.7640 0.2577 0.5150; 0.7410 0.5099 0.7634; 0.7591 0.7450 0.0116; 0.7505 0.7526 0.5126", "Mo": "0.2268 0.5028 0.2637; 0.5021 0.2508 0.2678", "O": "0.1462 0.1483 0.1395; 0.0912 0.1324 0.3885; 0.1487 0.1180 0.6371; 0.1163 0.1410 0.8834; 0.0741 0.4017 0.1656; 0.1763 0.3858 0.3921; 0.1009 0.3735 0.6369; 0.1617 0.3947 0.9013; 0.1590 0.6391 0.1606; 0.0993 0.6265 0.3994; 0.1403 0.6259 0.6507; 0.1075 0.6435 0.9098; 0.0849 0.8906 0.1537; 0.1529 0.8775 0.4000; 0.0977 0.8752 0.6494; 0.1605 0.8875 0.9002; 0.3990 0.1576 0.1564; 0.3379 0.0857 0.4085; 0.3992 0.1129 0.6495; 0.3581 0.1100 0.9053; 0.3150 0.4007 0.1539; 0.4174 0.3316 0.3998; 0.3437 0.3521 0.6551; 0.4149 0.3575 0.9138; 0.4076 0.6446 0.1173; 0.3424 0.5957 0.3616; 0.3857 0.6095 0.6181; 0.3578 0.6116 0.8786; 0.3409 0.8884 0.1531; 0.4117 0.8313 0.4185; 0.3415 0.8626 0.6529; 0.4131 0.8586 0.9065; 0.6447 0.1340 0.1250; 0.5833 0.1233 0.3633; 0.6478 0.1248 0.6156; 0.6083 0.1340 0.8747; 0.5630 0.3827 0.1682; 0.6574 0.3784 0.4026; 0.6011 0.3829 0.6630; 0.6658 0.3965 0.9197; 0.6488 0.6243 0.1351; 0.6047 0.6356 0.3880; 0.6443 0.6279 0.6346; 0.6102 0.6417 0.8836; 0.5867 0.8927 0.1628; 0.6561 0.8963 0.4107; 0.5931 0.8821 0.6622; 0.6664 0.9020 0.9212; 0.8925 0.1108 0.1263; 0.8363 0.1335 0.3733; 0.9024 0.1315 0.6225; 0.8603 0.1193 0.8683; 0.8271 0.3548 0.1565; 0.9174 0.3669 0.4075; 0.8507 0.3772 0.6554; 0.9179 0.3566 0.9072; 0.9046 0.6182 0.1439; 0.8534 0.6231 0.4004; 0.8923 0.6278 0.6511; 0.8581 0.6108 0.8962; 0.8328 0.8527 0.1617; 0.9019 0.8749 0.3973; 0.8490 0.8777 0.6442; 0.9064 0.8608 0.9039"}}, "notes_on_the_results": {"doubts": ["On the free path HSE06 has only a point at the r²SCAN+rVV10 top, and is much lower there. Its own top may lie elsewhere on that path and be higher.", "The free path's top lies at 0.76 eV a cell in PET-MAD and 1.28 in r²SCAN+rVV10, where an atom has moved 0.39 Å from the path. So the search is a poor guide here, and it wasn't tested that this saddle still joins the two states."]}, "run_times": ["tighter r²SCAN+rVV10 relaxations of the phases in our DFT code, 15 runs (96 atoms): 65 to 102 s each on 8 vCPUs (AMD EPYC 9755).", "one route's r²SCAN+rVV10 relaxations and elastic bands in our DFT code, with starts and steps from PET-MAD, 5 runs (96 atoms): 704 to 1,482 s each on 8 vCPUs (AMD EPYC 9755).", "a search for paths with PET-MAD, and its r²SCAN+rVV10 saddles in our DFT code, 2 runs (96 atoms): 1,666 to 2,101 s each on 16 vCPUs (Intel Xeon 6975P-C, Intel Xeon Platinum 8259CL).", "r²SCAN+rVV10 single points in our DFT code, with a search for lower electronic states and Bader charges (96 atoms): 1,953 s on 8 vCPUs (AMD EPYC 9755).", "the phases, bands and saddle relaxed again in r²SCAN, in our DFT code, with steps from PET-MAD (96 atoms): 2,391 s on 8 vCPUs (AMD EPYC 9755).", "tighter r²SCAN relaxations of the phases in our DFT code (96 atoms): 308 s on 8 vCPUs (AMD EPYC 9755).", "r²SCAN single points in our DFT code, with a search for lower electronic states (96 atoms): 1,048 s on 8 vCPUs (AMD EPYC 9755).", "the phases, bands and saddle relaxed again in PBEsol, in our DFT code, with steps from PET-MAD (96 atoms): 2,329 s on 8 vCPUs (AMD EPYC 9755).", "tighter PBEsol relaxations of the phases in our DFT code (96 atoms): 441 s on 8 vCPUs (AMD EPYC 9755).", "PBEsol single points in our DFT code, with a search for lower electronic states (96 atoms): 330 s on 8 vCPUs (AMD EPYC 9755).", "the phases, bands and saddle relaxed again in LDA, in our DFT code, with steps from PET-MAD (96 atoms): 2,381 s on 8 vCPUs (Intel Xeon 6975P-C).", "tighter LDA relaxations of the phases in our DFT code (96 atoms): 260 s on 8 vCPUs (AMD EPYC 9755).", "LDA single points in our DFT code, with a search for lower electronic states (96 atoms): 223 s on 8 vCPUs (AMD EPYC 9755).", "HSE06 single points in our DFT code, with a search for lower electronic states, 2 runs (96 atoms): 83 to 96 s each on one H100.", "r²SCAN+rVV10 single points in our DFT code, with a search for lower electronic states and Berry phases (96 atoms): 2,865 s on 8 vCPUs (AMD EPYC 9755).", "r²SCAN single points in our DFT code, with a search for lower electronic states and Berry phases (96 atoms): 2,746 s on 8 vCPUs (AMD EPYC 9755).", "PBEsol single points in our DFT code, with a search for lower electronic states and Berry phases (96 atoms): 907 s on 8 vCPUs (AMD EPYC 9755).", "LDA single points in our DFT code, with a search for lower electronic states and Berry phases (96 atoms): 657 s on 8 vCPUs (AMD EPYC 9755).", "r²SCAN+rVV10 single points in our DFT code, with a search for lower electronic states, 3 runs (96 atoms): 201 to 350 s each on 8 vCPUs (AMD EPYC 9755)."]}